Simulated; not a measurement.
{"formula": "Ag3O", "space_group": "P-31m", "property": "electron–phonon coupling and superconductivity", "method": {"name": "Harmonic phonons and their coupling to the electrons by linear response in r²SCAN, without spin–orbit coupling, and then the isotropic Eliashberg equations, with an assumed μ* of 0.13, the conventional value (arXiv:cond-mat/9604124), which we take at the phonons' root mean square energy", "program": "dft", "known_error": "In our tests on 39 superconductors it gave 0.3 to 5.5 times the measured transition temperature, and typically 1.3 times, on 20 its λ was typically 1.5 times the value inferred from experiment, and a few metals that hardly superconduct, or don't, got transitions of up to 12 K."}, "notes": ["The mesh of phonons stands for a supercell 12 Å wide. The electrons' smearing of 0.4 eV, with which the phonons were calculated, can hide a weak charge-density wave. For the sums over the Fermi surface, the phonons and their coupling were interpolated onto a much denser mesh.", "A transition temperature of zero means that none was found down to 0.1 K.", "The remaining notes are on the crystal's structure and ground state.", "r²SCAN puts Cu's and Ag's filled d levels too high, so such a compound's gap is typically 0.6 to 1.1 eV too narrow, and can close."], "caution": "Some of these results are doubtful; see the notes after them.", "values": {"electron_phonon_coupling_lambda": 0.14, "lambda_by_the_element_that_moves": {"Ag": 0.09, "O": 0.05}, "three_lowest_branches_share_of_lambda_percent": 17, "most_strongly_coupled_share_of_the_zone_that_gives_half_of_lambda_percent": 23, "superconducting_temperature_K": 0.0, "superconducting_temperature_at_other_mu_star_K": {"0.10": 0, "0.16": 0}, "superconducting_temperature_anisotropic_K": 0.0, "sommerfeld_coefficient_with_phonon_enhancement_mJ_per_K2_per_mol_of_formula_units": 1.6, "states_of_both_spins_at_fermi_level_per_eV_per_atom": 0.15, "plasma_energy_eV": 1.8, "root_mean_square_fermi_speed_1e6_m_per_s": 0.35, "coupling_weighted_logarithmic_mean_phonon_energy_meV": 16, "coupling_weighted_root_mean_square_phonon_energy_meV": 25, "lambda_times_mean_square_phonon_energy_meV2": 88, "phonon_energy_below_which_half_of_lambda_lies_meV": 14, "highest_phonon_energy_meV": 50}, "structure": {"cell": {"a": 5.322, "c": 4.972}, "sites": [["Ag", "6k", 0.3112, 0, 0.2795], ["O", "2c", "1/3", "2/3", 0]], "relaxed_in": "r²SCAN", "starting_structure": "a measured one from the Crystallography Open Database"}, "ground_state": {"method": "r²SCAN", "program": "dft", "energy_above_hull_meV_per_atom": 0, "magnetic_order": "none"}, "notes_on_the_results": {"notes": ["With an eighth of the points on the mesh for the Fermi surface, λ comes out 11% lower. That is usually mostly the coarser mesh's own error, and no error bar. The full mesh's density of states is within 3% of the converged one. The phonons' own mesh wasn't refined. At q = (0, 0, 0.5) and q = (0.5, 0, 0.5) in the reciprocal axes of the cell that is given, where a distortion would double the primitive cell, the phonons are merely interpolated, so an instability there could be missed."]}, "run_times": {"this_property": ["r²SCAN single point, 2 runs (8 atoms): 8 s (96 k-points) and 20 s (10×10×10 k-mesh) on 4 vCPUs (AMD EPYC).", "r²SCAN relaxation (8 atoms, 392 k-points, 2 steps): 7 s on 16 vCPUs (AMD EPYC).", "r²SCAN DFPT electron–phonon coupling with its ground state, Boltzmann resistivity and Eliashberg equations (8 atoms, 324 k-points, 12-point q-mesh, 6,144-point fine k- and q-mesh): 26 min on 60 vCPUs (AMD EPYC).", "Together these used 26 vCPU-hours."]}}